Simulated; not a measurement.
{"formula": "Sn2O(SO4)", "space_group": "P-42_1c", "property": "effective masses", "method": {"name": "r²SCAN without spin–orbit coupling or phonons, as the bare bands' conductivity masses, averaged over each edge's carriers at 300 K", "program": "The DFT code and BoltzTraP2 26.3.1"}, "notes": ["A carrier's mass is the harmonic mean over directions.", "The distance to the next band is the least at one k-point, among the states within 0.1 eV of the edge.", "Spin–orbit coupling on its heavy atoms can change the masses markedly.", "The remaining notes are on the crystal's structure and ground state.", "The gap in r²SCAN is typically 20 to 30% too narrow, by our tests."], "caution": "Some of these results are doubtful; see the notes after them.", "structure": {"cell": {"a": 10.979, "c": 8.974}, "sites": [["Sn", "8e", 0.005, 0.1618, 0.1337], ["Sn", "8e", 0.0154, 0.2896, 0.757], ["S", "8e", 0.2072, 0.7925, 0.5078], ["O", "8e", 0.0169, 0.1266, 0.8881], ["O", "8e", 0.102, 0.8322, 0.5989], ["O", "8e", 0.1521, 0.321, 0.438], ["O", "8e", 0.1583, 0.7151, 0.0055], ["O", "8e", 0.1653, 0.1871, 0.65]], "relaxed_in": "r²SCAN", "starting_structure": "a calculated one from the Materials Project"}, "values": {"electron_mass_mₑ": 3.2, "electron_masses_by_direction_mₑ": {"in the ab plane": 2.4, "along c": 12}, "electron_density_of_states_mass_mₑ": 5.0, "effective_density_of_conduction_states_at_300_K_per_cm3": 2.8e+20, "conduction_bottom_at": "Γ", "distance_to_the_next_conduction_band_eV": 0.0, "hole_mass_mₑ": 3.9, "hole_masses_by_direction_mₑ": {"in the ab plane": 4.3, "along c": 3.3}, "hole_density_of_states_mass_mₑ": 4.3, "effective_density_of_valence_states_at_300_K_per_cm3": 2.2e+20, "valence_top_at": "Γ", "distance_to_the_next_valence_band_eV": 0.0}, "ground_state": {"method": "r²SCAN", "program": "dft", "energy_above_hull_meV_per_atom": 164, "magnetic_order": "none"}, "notes_on_the_results": {"notes": ["Two bands meet at the valence top, to within 5 meV.", "The remaining notes are on the crystal's structure and ground state.", "Learned potentials relaxed some other structures of this formula and put them higher, and DFT didn't calculate them, so one may still be lower."], "on_the_method": {"known_error": "We have no test on bands as narrow as its electrons' and holes', whose masses depend strongly on the functional, and whose real carriers often hop as small polarons."}}, "run_times": {"this_property": ["r²SCAN single point with band energies, 6 runs (64 atoms, 3×3×3 k-mesh): from 20 s (bands at 1 k-point) to 9.8 min (bands at 320 k-points) on 16 vCPUs (AMD EPYC), summing to 24 min.", "BoltzTraP2, band interpolation and Boltzmann transport (64 atoms, 17 bands, 204 irreducible k-points): 3 s on 4 vCPUs (AMD EPYC).", "Together these used 6.5 vCPU-hours."]}}